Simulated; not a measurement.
{"formula": "C21H14F2OS", "space_group": "P2_1", "property": "orbital make-up of the electronic states", "method": {"name": "r²SCAN+rVV10, with Löwdin's projections of the states", "program": "our DFT code", "known_error": "In our tests on 61 crystals, our DFT code and VASP agreed within 0.05 eV on a centre and 1 point on a share nine times in ten, but another choice of orbitals often changes a share by 10 to 60% of itself, and typically moves a centre by 0.1 eV, or by 0.3 for an early metal's d and 0.7 for a metal's p."}, "notes": ["Our DFT code projects the states on free atoms' orbitals, made orthogonal by Löwdin's method, and our own script averages over energy, so counts and shares are approximate.", "A shell's centre is the mean energy of the middle 80% of its filled states, over all its element's atoms, and its marks are the means around their 10% and 90% points. Its count includes its share of the bonds, so a formally empty shell has one too.", "Energies are from the valence-band top, and states are counted down to −12 eV. A shell may have gaps between its marks, so its centre is a mean and needn't be a level. Weight in a distant band can pull a mark far out, and the centre too.", "The shares of the highest filled and the lowest empty state are means over any states that are degenerate with them. Those within 0.3 eV can differ, since a flatter band nearby can outweigh that state.", "The rest of the states lies in shells that aren't named, such as most elements' outer s, or in no orbital, as between the atoms.", "The remaining notes are on the crystal's structure and ground state.", "In a crystal of molecules, the gap in r²SCAN+rVV10 was typically 35 to 45% narrower than by G₀W₀ in our tests."], "caution": "Some of these results are doubtful; see the notes after them.", "values": {"filled_shells": {"C 2p": {"electrons_per_atom": 2.8, "centre_eV": -5.29, "lower_mark_eV": -9.9, "upper_mark_eV": -1.4}, "H 1s": {"electrons_per_atom": 0.7, "centre_eV": -6.27, "lower_mark_eV": -10.4, "upper_mark_eV": -3.5}, "O 2p": {"electrons_per_atom": 4.1, "centre_eV": -5.77, "lower_mark_eV": -9.3, "upper_mark_eV": -2.6}, "S 3p": {"electrons_per_atom": 3.9, "centre_eV": -2.7, "lower_mark_eV": -6.5, "upper_mark_eV": -0.2}, "F 2p": {"electrons_per_atom": 5.2, "centre_eV": -6.51, "lower_mark_eV": -9.6, "upper_mark_eV": -3.7}}, "shares_within_0.3_eV_of_the_valence_band_top_percent": {"C 2p": 63, "S 3p": 29, "O 2p": 3, "H 1s": 2, "F 2p": 1, "the rest": 2}, "shares_within_0.3_eV_of_the_conduction_band_bottom_percent": {"C 2p": 90, "O 2p": 2, "F 2p": 2, "S 3p": 1, "H 1s": 1, "the rest": 5}, "shares_of_the_highest_filled_state_percent": {"C 2p": 64, "S 3p": 28, "O 2p": 3, "H 1s": 2, "F 2p": 1, "the rest": 2}, "shares_of_the_lowest_empty_state_percent": {"C 2p": 90, "O 2p": 2, "F 2p": 2, "S 3p": 1, "H 1s": 1, "the rest": 5}}, "structure": {"cell": {"a": 10.772, "b": 7.043, "c": 11.402, "beta": 117.02}, "sites": [["C", "2a", 0.0032, 0, 0.0416], ["C", "2a", 0.0314, 0.1801, 0.2308], ["C", "2a", 0.0332, 0.4904, 0.4841], ["C", "2a", 0.059, 0.6635, 0.3123], ["C", "2a", 0.0572, 0.5869, 0.8861], ["C", "2a", 0.0844, 0.1581, 0.7645], ["C", "2a", 0.1147, 0.5791, 0.4353], ["C", "2a", 0.1101, 0.9892, 0.5926], ["C", "2a", 0.146, 0.0076, 0.083], ["C", "2a", 0.1743, 0.1892, 0.274], ["C", "2a", 0.1712, 0.0734, 0.7177], ["C", "2a", 0.2095, 0.5835, 0.9316], ["C", "2a", 0.2287, 0.1032, 0.1984], ["C", "2a", 0.2632, 0.6025, 0.84], ["C", "2a", 0.302, 0.5644, 0.0652], ["C", "2a", 0.3206, 0.0737, 0.7983], ["C", "2a", 0.4049, 0.6054, 0.8768], ["C", "2a", 0.4322, 0.0597, 0.7709], ["C", "2a", 0.4448, 0.57, 0.1045], ["C", "2a", 0.4821, 0.7333, 0.3969], ["C", "2a", 0.4928, 0.5912, 0.01], ["H", "2a", 0.0116, 0.7509, 0.7117], ["H", "2a", 0.0611, 0.4229, 0.048], ["H", "2a", 0.081, 0.4202, 0.5789], ["H", "2a", 0.1261, 0.7322, 0.2774], ["H", "2a", 0.1301, 0.2222, 0.8612], ["H", "2a", 0.175, 0.9204, 0.5557], ["H", "2a", 0.1931, 0.9411, 0.0273], ["H", "2a", 0.1916, 0.6149, 0.7365], ["H", "2a", 0.2426, 0.2623, 0.3641], ["H", "2a", 0.264, 0.5488, 0.1379], ["H", "2a", 0.3772, 0.7439, 0.3161], ["H", "2a", 0.4442, 0.6193, 0.8052], ["H", "2a", 0.459, 0.3609, 0.599], ["H", "2a", 0.476, 0.7166, 0.4891], ["O", "2a", 0.3653, 0.0924, 0.9317], ["S", "2a", 0.4285, 0.0244, 0.6182], ["F", "2a", 0.2545, 0.5821, 0.511], ["F", "2a", 0.3673, 0.1128, 0.2389]], "relaxed_in": "r²SCAN+rVV10", "starting_structure": "a measured one from the Crystallography Open Database"}, "ground_state": {"method": "r²SCAN+rVV10", "program": "our DFT code", "energy_above_hull_meV_per_atom": 215, "magnetic_order": "none"}, "notes_on_the_results": {"notes": ["What a shell has below the lowest energy that is counted, as in the 2s bands of N, O and F, is left out, so its count can be short. That limit may run through a band here, so the marks and centres of H 1s may depend on it.", "The remaining notes are on the crystal's structure and ground state.", "Its volume ends 5% smaller than in the measured structure from which it began. The calculation leaves out thermal and zero-point expansion."]}, "run_times": {"this_property": ["Our DFT code, r²SCAN+rVV10 single point with density of states (78 atoms, 36 k-points, 288-point k-mesh for the density of states): 12 min on 16 vCPUs (Intel Xeon)."]}}